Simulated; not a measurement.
{"title": "On fluorinated β-Ga₂O₃(010), with 11.6 F per nm², one Ga atom takes 2 SCH₃ in exchange for the surface's halide", "sort": "ligand exchange", "process": "A model of a step in thermal atomic layer etching. Materials and reagents are varied systematically, so this pair needn't be a known or workable etch.", "surface": "fluorinated β-Ga₂O₃(010), with 11.6 F per nm². The reacting atom is one of the top Ga atoms, chosen for its bonds to F. It starts with 3 F and 2 O as neighbours, of which no F is terminal.", "notation": "Each energy is that of its equation's right side less the left, so it's negative where energy is released. What isn't in square brackets is a gas.", "series": [{"series": "On fluorides and fluorinated surfaces, a metal atom takes 2 SCH₃ in exchange for the surface's halide", "what_changes": "the surface", "here": "fluorinated β-Ga₂O₃(010), with 11.6 F per nm²"}, {"series": "On fluorinated β-Ga₂O₃(010), with 11.6 F per nm², one Ga atom takes 2 of an anionic ligand in exchange for the surface's halide", "what_changes": "the ligand", "here": "SCH₃"}, {"series": "On fluorinated β-Ga₂O₃(010), with 11.6 F per nm², one Ga atom takes one SCH₃ after another", "what_changes": "their number", "here": 2}], "method": {"slab": "The slab was cut from the bulk crystal, with 6 planes, of which the lowest 2 are held. Some of the top layer's O were each exchanged for two F, at places that were sought with the learned potential PET-MAD and ranked in r²SCAN+rVV10. Its back has the same ending, which is held too. For this record DFT relaxed all but the 48 held atoms of the slab's 136 (Ga₄₈O₅₆F₃₂), in a periodic cell of 11.59 by 12.21 Å at 104° (1.37 nm²) that is 30 Å high.", "dft": "Plane-wave PAW DFT in our DFT code, with a cutoff of 570 eV (around which the plane waves fade out), the Γ point alone, Gaussian smearing of 0.02 eV and a dipole correction. Each gas is one molecule in a box, at the same cutoff. Structures were converged on r²SCAN+rVV10's own forces, to 0.03 eV/Å unless a doubt says otherwise, by our optimiser, in which a learned potential only chooses the next point. Each energy is then a single point with a search for lower electronic states, magnetic ones included. The values in HSE06-D3(BJ), rev-vdW-DF2, RPBE and ωB97M-V are such single points on r²SCAN+rVV10's structures, and not those methods' own minima or saddles. RPBE has no dispersion term, so can put a state that dispersion binds, as it does a large adsorbed molecule, far too high.", "search": "Each changed surface was searched with the potential PET-MAD-S 1.6, learned from r²SCAN without spin, with D3(BJ) added, in 144 to 624 relaxations from random starts, short hot dynamics, ligands placed anew and hops of anions. Only forms in which every ligand is whole and bonded to the reacting atom, and no other metal atom has moved by over 1.6 Å, were counted. Those counts include a deeper search, from new starts and with more moves of anions, for the surface with 2 SCH₃ on its Ga atom and 2 F fewer and the surface without its Ga atom and 3 F. The vacancy was also searched without the limit on moves. Molecules' shapes and spins were searched with the learned potential OrbMol-v2. DFT relaxed the lowest one or few of each, and its own lowest is given. A lower form may exist."}, "known_errors": ["This sort missed our check against the temperatures at which chlorosilanes and TiCl₄ begin to etch fluoride powders, which tests only an order. Over 17 cases, the energy of an atom's whole removal from one flat face in r²SCAN+rVV10 put 28 of 38 like pairs (74%) in the measured order, where the mark was 75% and chance gives 50%. Those cases rest on seven slabs, and no other ligand or sort of surface was tested.", "A search with twice the effort and another seed led DFT to a form of one of the changed surfaces over 0.1 eV lower in 11 of 46 repeated cases (by up to 1.33 eV). Those repeats were made without any deeper search. On halides, slabs with 1.5 to 2.1 times the atoms changed 12 cases' energies by 0.076 eV on average (2.1% of their mean size), and by at most 0.22. VASP, on the same structures and where it found the same total moments, changed 26 cases' energies by 0.035 eV on average (1.3% of their mean size), and by at most 0.18. A finer k-mesh changed 24 cases' energies by 0.007 eV on average (0.2% of their mean size), and by at most 0.08.", "With two or more ligands on the atom, one search alone can miss a far lower form. ", "Molecules and crystals passed our check of the changes between like cases, against measured or tabulated enthalpies, which include the vibrations that these energies lack. r²SCAN+rVV10's mean errors, with their shares of the enthalpies' mean size, were 0.17 eV (5%) for 19 sublimations of halides, 0.10 eV (9%) for 13 gaseous dimers and adducts, 0.31 eV (33%) for 9 gas reactions that each exchange two to four F for Cl (half of it from InF₃ alone) and 0.33 eV (35%) for 4 reactions that form gaseous acetylacetonates. In the first two groups its values mostly lie above the enthalpies. On r²SCAN+rVV10's structures the four shares were 4, 8, 50 and 52% in HSE06-D3(BJ); 11, 10, 39 and 46% in rev-vdW-DF2; 43, 42, 41 and 53% in RPBE; 4, 5, 35 and 24% in ωB97M-V.", "Energies are electronic ones, extrapolated to no smearing, with no zero-point, thermal or entropy terms and no spin–orbit coupling. They hold for this slab and coverage, and the slab's size wasn't varied for this case.", "These are differences between minima. No barrier was calculated, nor any decomposition of the ligands, and each gas is the one written molecule, though some would condense or form larger ones."], "values": [{"quantity": "energy to take up the last ligand from its acid", "definition": "[the surface with 1 SCH₃ on its Ga atom and 1 F fewer] + CH₃SH → [the surface with 2 SCH₃ on its Ga atom and 2 F fewer] + HF", "eV": {"r²SCAN+rVV10": -0.12, "HSE06-D3(BJ)": -0.3, "rev-vdW-DF2": -0.21, "RPBE": 0.2, "ωB97M-V": -0.13}, "agreement": "The 4 methods with dispersion agree on the sign, and span 0.18 eV, or 150% of r²SCAN+rVV10's value. RPBE, without dispersion, has the opposite sign to r²SCAN+rVV10."}, {"quantity": "energy for the atom to leave with its ligands", "definition": "[the surface with 2 SCH₃ on its Ga atom and 2 F fewer] → [the surface without its Ga atom and 3 F] + GaF(SCH₃)₂", "eV": {"r²SCAN+rVV10": 5.56, "HSE06-D3(BJ)": 5.21, "rev-vdW-DF2": 4.68, "RPBE": 2.21, "ωB97M-V": 5.51}, "agreement": "The 4 methods with dispersion agree on the sign, and span 0.88 eV, or 16% of r²SCAN+rVV10's value. RPBE, without dispersion, has the same sign as r²SCAN+rVV10."}, {"quantity": "energy for the atom to leave as its plain halide", "definition": "[the starting surface] → [the surface without its Ga atom and 3 F] + GaF₃", "eV": {"r²SCAN+rVV10": 4.97, "HSE06-D3(BJ)": 4.35, "rev-vdW-DF2": 3.98, "RPBE": 2.21, "ωB97M-V": 4.9}, "agreement": "The 4 methods with dispersion agree on the sign, and span 0.99 eV, or 20% of r²SCAN+rVV10's value. RPBE, without dispersion, has the same sign as r²SCAN+rVV10."}, {"quantity": "energy of the whole removal from this site", "definition": "[the starting surface] + 2 CH₃SH → [the surface without its Ga atom and 3 F] + GaF(SCH₃)₂ + 2 HF", "eV": {"r²SCAN+rVV10": 4.54, "HSE06-D3(BJ)": 3.81, "rev-vdW-DF2": 3.53, "RPBE": 1.86, "ωB97M-V": 4.52}, "agreement": "The 4 methods with dispersion agree on the sign, and span 1.01 eV, or 22% of r²SCAN+rVV10's value. RPBE, without dispersion, has the same sign as r²SCAN+rVV10."}, {"quantity": "energy of the vacancy's healing", "definition": "[the surface without its Ga atom and 3 F] → [the surface without its Ga atom and 3 F, with its other metal atoms free to change sites]", "eV": {"r²SCAN+rVV10": -1.22, "HSE06-D3(BJ)": -1.05, "rev-vdW-DF2": -0.94, "RPBE": -0.64, "ωB97M-V": -1.12}, "agreement": "The 4 methods with dispersion agree on the sign, and span 0.28 eV, or 23% of r²SCAN+rVV10's value. RPBE, without dispersion, has the same sign as r²SCAN+rVV10."}], "notes": ["In the search for the surface with 2 SCH₃ on its Ga atom and 2 F fewer, the learned potential met a form 0.18 eV below its own lowest, in which a ligand was no longer bonded to the reacting atom, and which DFT didn't calculate. That form was passed over, so the state may be metastable.", "With 2 SCH₃, a ligand is mainly bonded to a neighbouring Ga atom.", "The energies of leaving and removal are to the vacancy at the atom's own site. Adding the energy of healing gives them once its neighbours have moved."], "states": {"about": "All of these are r²SCAN+rVV10's, unless a key names another method. An atom's number is its place in the cell, and a bonded neighbour is any atom within about 1.3 times the sum of the covalent radii. A slab's gap and edges are those of the whole thin slab at its k-points, surface states and underside included, so they aren't the material's own. Where a molecule has no bound empty level, its LUMO is a state of its box. The dipole is the whole cell's, and is positive where its positive end is on top. Numbers differ from state to state. Positions are those of the reacting atom, its ligands and their bonded neighbours, or of the atoms around a vacancy, with the vacuum along +z.", "each": [{"state": "the starting surface", "formula": "Ga₄₈O₅₆F₃₂", "bonded_neighbours_Å": {"Ga125": "O102 1.85, O116 1.87, F109 1.93, F131 1.94, F129 1.98"}, "bonds_that_tie_it_to_the_surface_Å": {"Ga125": [1.85, 1.87, 1.93, 1.94, 1.98]}, "bader_charges_e": {"Ga125": 2.11}, "gap_eV": {"r²SCAN+rVV10": 3.34, "HSE06-D3(BJ)": 4.58}, "band_edges_from_the_vacuum_eV": {"r²SCAN+rVV10": {"highest_filled": -8.92, "lowest_empty": -5.59}, "HSE06-D3(BJ)": {"highest_filled": -9.83, "lowest_empty": -5.24}}, "dipole_e_Å": 0.0, "positions_Å": "O102 4.33 -0.01 13.62; F109 5.69 2.14 14.81; O116 2.88 2.11 14.84; Ga125 4.26 0.91 15.23; F129 5.79 0.00 16.08; F131 2.89 0.00 16.27"}, {"state": "the surface with 1 SCH₃ on its Ga atom and 1 F fewer", "formula": "Ga₄₈CH₃SO₅₆F₃₁", "other_starts_relaxed_by_dft_lie_higher_by_eV": [0.12], "bonded_neighbours_Å": {"Ga125": "O116 1.85, O102 1.87, F109 2.01, F130 2.02, S136 2.35"}, "bonds_that_tie_it_to_the_surface_Å": {"Ga125": [1.85, 1.87, 2.01, 2.02]}, "ligands'_bonds_to_metal_atoms_Å": ["SCH₃: S136–Ga125 2.35, S136–Ga126 2.37"], "rise_from_its_starting_place_Å": 0.06, "bader_charges_e": {"Ga125": 1.91, "S136": -0.4, "sum over the ligands": -0.24}, "gap_eV": {"r²SCAN+rVV10": 3.28, "HSE06-D3(BJ)": 4.24}, "dipole_e_Å": 0.37}, {"state": "the surface with 2 SCH₃ on its Ga atom and 2 F fewer", "formula": "Ga₄₈C₂H₆S₂O₅₆F₃₀", "other_starts_relaxed_by_dft_lie_higher_by_eV": [0.0, 0.0, 0.22], "bonded_neighbours_Å": {"Ga125": "O116 1.87, O102 1.94, F109 2.02, F130 2.02, S140 2.39, S135 2.81"}, "bonds_that_tie_it_to_the_surface_Å": {"Ga125": [1.87, 1.94, 2.02, 2.02]}, "ligands'_bonds_to_metal_atoms_Å": ["SCH₃: S135–Ga118 2.25, S135–Ga125 2.81", "SCH₃: S140–Ga125 2.39, S140–Ga126 2.35"], "rise_from_its_starting_place_Å": 0.16, "bader_charges_e": {"Ga125": 1.88, "S135": -0.44, "S140": -0.41, "sum over the ligands": -0.6}, "gap_eV": {"r²SCAN+rVV10": 2.27, "HSE06-D3(BJ)": 3.13}, "band_edges_from_the_vacuum_eV": {"r²SCAN+rVV10": {"highest_filled": -6.91, "lowest_empty": -4.64}, "HSE06-D3(BJ)": {"highest_filled": -7.43, "lowest_empty": -4.31}}, "dipole_e_Å": 0.67, "positions_Å": "O102 4.34 0.05 13.73; F109 5.80 2.13 14.80; O116 2.79 2.07 14.74; Ga118 3.15 3.91 14.90; Ga125 4.21 1.04 15.39; Ga126 7.41 -0.90 15.29; F130 2.73 0.03 16.33; S135 3.88 3.36 16.95; C136 5.37 4.31 17.38; H137 5.17 5.38 17.28; H138 5.60 4.07 18.42; H139 6.20 4.02 16.75; S140 5.88 0.05 16.79; C141 5.09 -1.39 17.57; H142 5.87 -2.00 18.02; H143 4.42 -1.01 18.34; H144 4.53 -1.97 16.84"}, {"state": "CH₃SH", "formula": "CH₄S", "bonded_neighbours_Å": {"H1": "S2 1.34"}, "bader_charges_e": {"H1": -0.06, "S2": 0.02}}, {"state": "HF", "formula": "HF", "bonded_neighbours_Å": {"H1": "F2 0.92"}, "bader_charges_e": {"H1": 0.72, "F2": -0.72}}, {"state": "the surface without its Ga atom and 3 F", "formula": "Ga₄₇O₅₆F₂₉", "other_starts_relaxed_by_dft_lie_higher_by_eV": [0.31], "bonded_neighbours_Å": {"Ga125": "F129 1.74, O103 1.90, O102 1.94, O115 1.96, O113 2.07", "O115": "Ga117 1.78, Ga99 1.89, Ga125 1.96", "O102": "Ga81 1.84, Ga98 1.87, Ga125 1.94", "Ga117": "F131 1.72, F110 1.94, O115 1.78, O90 1.88", "F129": "Ga125 1.74", "F127": "Ga124 1.72", "Ga97": "O112 1.91, O101 1.92, O85 1.93, O105 2.07, O73 2.13, F110 1.94", "Ga124": "F127 1.72, F109 1.87, O114 1.83, O101 1.87"}, "gap_eV": {"r²SCAN+rVV10": 3.19, "HSE06-D3(BJ)": 4.46}, "dipole_e_Å": -0.48, "positions_Å": "Ga97 4.27 13.74 13.60; O102 1.35 11.76 13.66; O115 -0.17 13.72 14.86; Ga117 1.11 14.94 15.05; Ga124 4.48 10.82 15.21; Ga125 -0.06 11.77 14.98; F127 4.19 11.77 16.62; F129 -0.16 11.69 16.72"}, {"state": "GaF(SCH₃)₂", "formula": "GaC₂H₆S₂F", "other_starts_relaxed_by_dft_lie_higher_by_eV": [0.12], "bonded_neighbours_Å": {"Ga1": "F2 1.76, S3 2.16, S8 2.16"}, "bader_charges_e": {"Ga1": 1.45, "F2": -0.73, "S3": -0.43, "S8": -0.43}, "homo_lumo_gap_eV": {"r²SCAN+rVV10": 4.55, "HSE06-D3(BJ)": 5.27}, "positions_Å": "Ga1 9.31 8.45 9.44; F2 10.20 7.49 8.26; S3 7.24 8.80 8.93; C4 7.18 7.98 7.30; H5 7.68 7.01 7.33; H6 7.64 8.61 6.54; H7 6.13 7.84 7.07; S8 10.47 9.05 11.16; C9 12.06 8.24 10.74; H10 12.75 8.52 11.54; H11 12.44 8.60 9.79; H12 11.95 7.16 10.71"}, {"state": "GaF₃", "formula": "GaF₃", "bonded_neighbours_Å": {"Ga1": "F4 1.72, F2 1.72, F3 1.72"}, "bader_charges_e": {"Ga1": 2.07, "F4": -0.69}}, {"state": "the surface without its Ga atom and 3 F, with its other metal atoms free to change sites", "formula": "Ga₄₇O₅₆F₂₉", "other_starts_relaxed_by_dft_lie_higher_by_eV": [0.27, 0.5], "bonded_neighbours_Å": {"Ga124": "O112 1.88, O114 1.89, O102 1.91, O103 1.95, F127 1.94", "O114": "Ga116 1.81, Ga124 1.89, Ga99 1.94", "O102": "Ga81 1.82, Ga98 1.89, Ga124 1.91", "Ga116": "F130 1.72, F126 1.92, O114 1.81, O90 1.85", "F127": "Ga125 1.87, Ga124 1.94", "Ga97": "O85 1.89, O111 1.89, O101 1.93, O105 2.02, O73 2.20, F126 1.94", "Ga98": "O86 1.87, O112 1.88, O102 1.89, O107 1.96, O74 1.98", "Ga125": "F128 1.86, F127 1.87, F110 1.90, F109 1.90, O103 2.02, O104 2.03"}, "gap_eV": {"r²SCAN+rVV10": 3.37, "HSE06-D3(BJ)": 4.61}, "dipole_e_Å": -0.31}]}, "run_times": ["r²SCAN+rVV10 relaxation in our DFT code, with the learned potential PET-MAD choosing the steps, 13 runs (132 to 144 atoms): 33 to 250 s each on 16 vCPUs (AMD EPYC).", "r²SCAN+rVV10 single point in our DFT code, with a search for lower electronic states, 13 runs (132 to 144 atoms): 56 to 163 s each on 16 vCPUs (AMD EPYC, Intel Xeon).", "search for low forms with the learned potential PET-MAD and D3(BJ), 5 runs (132 to 144 atoms): 1,942 to 3,575 s each on 16 vCPUs (AMD EPYC, Intel Xeon).", "search for low forms with the learned potential PET-MAD and D3(BJ), 3 runs (132 to 136 atoms): 1,759 to 1,982 s each on 32 vCPUs (AMD EPYC, Intel Xeon).", "rev-vdW-DF2 single point in our DFT code, with a search for lower electronic states, 5 runs (132 to 144 atoms): 44 to 151 s each on 16 vCPUs (AMD EPYC, Intel Xeon).", "RPBE single point in our DFT code, with a search for lower electronic states, 5 runs (132 to 144 atoms): 32 to 124 s each on 16 vCPUs (AMD EPYC, Intel Xeon).", "HSE06-D3(BJ) single point in our DFT code, with a search for lower electronic states, 3 runs (132 to 136 atoms): 14 to 20 s each on one H200.", "ωB97M-V single point in our DFT code, with a search for lower electronic states, 3 runs (132 to 136 atoms): 28 to 46 s each on one H200.", "HSE06-D3(BJ) single point in our DFT code, with a search for lower electronic states (140 atoms): 19 s on one H100.", "ωB97M-V single point in our DFT code, with a search for lower electronic states (140 atoms): 41 s on one H100.", "HSE06-D3(BJ) single point in our DFT code, with a search for lower electronic states (144 atoms): 376 s on 16 vCPUs (AMD EPYC).", "ωB97M-V single point in our DFT code, with a search for lower electronic states (144 atoms): 3,182 s on 16 vCPUs (Intel Xeon).", "search for a molecule's low forms with the learned potential OrbMol-v2, 4 runs (2 to 12 atoms): 11 to 41 s each on 8 vCPUs (AMD EPYC).", "r²SCAN+rVV10 relaxation of a molecule in our DFT code, with the learned potential OrbMol-v2 choosing the steps, 5 runs (2 to 12 atoms): 12 to 48 s each on 16 vCPUs (AMD EPYC, Intel Xeon).", "r²SCAN+rVV10 single point of a molecule in our DFT code, with a search for lower electronic states, 5 runs (2 to 12 atoms): 29 to 86 s each on 8 vCPUs (AMD EPYC).", "rev-vdW-DF2 single point of a molecule in our DFT code, with a search for lower electronic states, 4 runs (2 to 12 atoms): 18 to 69 s each on 8 vCPUs (AMD EPYC).", "RPBE single point of a molecule in our DFT code, with a search for lower electronic states, 4 runs (2 to 12 atoms): 9 to 60 s each on 8 vCPUs (AMD EPYC).", "HSE06-D3(BJ) single point of a molecule in our DFT code, with a search for lower electronic states, 3 runs (2 to 6 atoms): 19 to 25 s each on 8 vCPUs (AMD EPYC).", "ωB97M-V single point of a molecule in our DFT code, with a search for lower electronic states, 3 runs (2 to 6 atoms): 61 to 85 s each on 8 vCPUs (AMD EPYC).", "HSE06-D3(BJ) single point of a molecule in our DFT code, with a search for lower electronic states (12 atoms): 13 s on one H100.", "ωB97M-V single point of a molecule in our DFT code, with a search for lower electronic states (12 atoms): 23 s on one H100."]}